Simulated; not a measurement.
{"formula": "AgPt2S3", "space_group": "P-3m1", "property": "band gap under pressure", "method": {"name": "r²SCAN, from cells of slightly less and more volume with the shape and atoms relaxed, at 0 K", "program": "dft", "known_error": "In our tests of r²SCAN on nine mostly stiff crystals without moments, the gap's dE/d ln V was on average 1.0 eV from the measured one and its dE/dP 7 meV per GPa, though a soft crystal's error per GPa can be many times that."}, "notes": ["The slopes leave out spin–orbit coupling, which can change them.", "The remaining notes are on the crystal's structure and ground state.", "r²SCAN puts Cu's and Ag's filled d levels too high, so such a compound's gap is typically 0.6 to 1.1 eV too narrow, and can close."], "structure": {"cell": {"a": 7.096, "c": 5.154}, "sites": [["Ag", "2d", "1/3", "2/3", 0.3771], ["Pt", "1a", 0, 0, 0], ["Pt", "3e", 0.5, 0, 0], ["S", "6i", 0.1727, 0.8273, 0.7713]], "relaxed_in": "r²SCAN", "starting_structure": "a guess, made by putting other elements into a structure that a learned potential had relaxed, and scaling its cell"}, "values": {"gap_slope_with_pressure_meV_per_GPa": -36.4, "gap_slope_with_log_volume_eV": 2.42, "least_direct_gap_slope_with_log_volume_eV": 2.34, "hydrostatic_bulk_modulus_GPa": 66.3}, "ground_state": {"method": "r²SCAN", "program": "dft", "energy_above_hull_meV_per_atom": 0, "band_gap_eV": 0.46, "band_gap_with_spin_orbit_eV": 0.43, "magnetic_order": "none"}, "notes_on_the_results": {"notes": ["With 2% less and more volume (steps of 0.02 in ln V), and the shape and atoms relaxed, the pressure changes by +1.42 and −1.23 GPa, which is a bulk modulus of 66.3 GPa. Each 1% of volume changes a by 0.17% and c by 0.65%.", "The r²SCAN gap changes by −49 meV when squeezed and by +48 meV when stretched, so dE/d ln V is 2.42 eV and dE/dP is −36.4 meV per GPa.", "The least direct gap changes by −47 meV when squeezed and by +47 meV when stretched, so its dE/d ln V is 2.34 eV and its dE/dP is −35.2 meV per GPa."]}, "run_times": {"this_property": ["r²SCAN relaxation in a fixed cell, 5 runs (12 atoms, 189 k-points): from 7 s (2 steps) to 12 s (4 steps) on 16 vCPUs, summing to 45 s.", "r²SCAN single point with band energies, 3 runs (12 atoms, 150 k-points, bands at 32 k-points): 21 to 25 s each on 4 vCPUs (Intel Xeon), summing to 68 s.", "Together these used 17 vCPU-minutes."]}}